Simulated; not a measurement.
{"formula": "La4SeS3", "space_group": "Cmmm", "property": "relaxed structure and formation energy", "method": {"name": "r²SCAN+rVV10", "program": "dft", "known_error": "On compounds with a large volume per atom in our tests, it missed measured formation enthalpies by 0.06 eV per atom and volumes by 1.7% on average. Its competing phases and elements may have used one too. Put on one zero, their energies agreed within 0.13 meV per atom in nine of ten, but about one magnetic run in fifty ended in another state."}, "notes": ["A learned potential took the relaxation's first steps, and DFT finished it. No distortion of lower symmetry was looked for, except any that an order of spins or orbitals brings, so the crystal may be unstable against one.", "The hull is built from a list of measured and predicted phases of these elements, in the same method. Most of those were relaxed by a learned potential and then loosely by DFT, which in a few left the potential's cell as it was.", "The states at the Fermi level are averaged over about 0.1 eV.", "A label such as La1 counts that element's sites, in the structure's order.", "The formation energy is relative to double hcp La, trigonal Se and orthorhombic S₈.", "Our list of phases has no other structure of this formula, so none was compared."], "structure": {"cell": {"a": 8.382, "b": 11.845, "c": 4.184}, "sites": [["La", "4g", 0.238, 0, 0], ["La", "4j", 0, 0.244, 0.5], ["Se", "2c", 0.5, 0, 0.5], ["S", "2d", 0, 0, 0.5], ["S", "4e", 0.25, 0.25, 0]], "relaxed_in": "r²SCAN+rVV10", "before_relaxation": {"source": "a calculated one from the Alexandria database", "space_group": "Cmmm", "cell": {"a": 8.431, "b": 11.884, "c": 4.178}, "sites": [["La", "4g", 0.2379, 0, 0], ["La", "4j", 0, 0.2441, 0.5], ["Se", "2c", 0.5, 0, 0.5], ["S", "2d", 0, 0, 0.5], ["S", "4e", 0.25, 0.25, 0]]}}, "values": {"formation_energy_eV_per_atom": -2.414, "energy_above_hull_meV_per_atom": 4, "cohesive_energy_eV_per_atom": 6.02, "band_gap_eV": 0.0, "states_at_fermi_level_per_eV_per_atom": 0.54, "unenhanced_sommerfeld_coefficient_mJ_per_K2_per_mol_of_atoms": 1.27, "density_g_per_cm3": 5.84, "volume_Å3_per_atom": 25.96, "magnetic_order": "none", "dimensions_of_bonding": 3, "is_polar": false, "nearest_neighbours_Å": {"La–S": 2.89, "La–Se": 3.03}, "neighbours": {"La1": "4 S (2 at 2.89 and 2 at 2.96 Å), 2 Se at 3.03 Å and 7 La (1 at 3.99, 4 at 4.09 and 2 at 4.18 Å) [LaS₄Se₂ octahedron]", "La2": "5 S (1 at 2.89 and 4 at 2.96 Å) and 1 Se at 3.03 Å [LaS₅Se octahedron]", "Se": "6 La at 3.03 Å", "S1": "6 La at 2.89 Å", "S2": "6 La at 2.96 Å"}, "lowest_mixture_of_other_formulas": [{"formula": "LaS", "space_group": "Fm-3m", "share_of_atoms": 0.75, "formation_energy_eV_per_atom": -2.466, "structure_is_from": "the Materials Project"}, {"formula": "LaSe", "space_group": "Fm-3m", "share_of_atoms": 0.25, "formation_energy_eV_per_atom": -2.274, "structure_is_from": "the Materials Project"}], "energy_above_that_mixture_meV_per_atom": 4}, "notes_on_the_results": {"notes": ["Through its 2 Se and 4 S, La1 shares edges with 12 La, and corners with 6 La (La–S/Se–La 180°). Through its 1 Se and 5 S, La2 shares edges with 12 La, and corners with 6 La (La–S/Se–La 180°).", "The relaxed crystal is itself among the listed phases, one from Alexandria.", "No lower state came from starting with parallel or opposed spins."]}, "run_times": {"relaxation_and_ground_state": ["The learned potential PET-MAD, first guess at the structure, which DFT may not use (8 atoms): 17 s on 4 vCPUs (AMD EPYC).", "r²SCAN+rVV10 single point, 6 runs (8 atoms): from 8 s (144 k-points, light settings) to 16 s (144 k-points, spin-polarised, light settings) on 4 vCPUs (AMD EPYC), summing to 79 s.", "r²SCAN+rVV10 single point, 5 runs: from 10 s (8 atoms, 432 k-points) to 12 s (16 atoms, 72 k-points, spin-polarised, light settings) on 16 vCPUs (AMD EPYC), summing to 54 s.", "r²SCAN+rVV10 relaxation, 2 runs (8 atoms): 12 s (225 k-points, 5 steps) and 13 s (432 k-points, 4 steps) on 16 vCPUs (AMD EPYC).", "r²SCAN+rVV10 single point with band energies (8 atoms, 240 k-points, bands at 188 k-points): 12 s on 16 vCPUs (AMD EPYC).", "Together these used 31 vCPU-minutes."]}}